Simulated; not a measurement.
{"material": "amorphous Hf₀.₈Mg₀.₂O₁.₈ on monolayer MoS₂", "family": "amorphous insulators on monolayer channels", "design": {"channel": "MoS2", "host": "Hf", "guest": "Mg", "share": 0.2, "nitrogen": 0}, "what": "one cell of amorphous Hf₀.₈Mg₀.₂O₁.₈", "formula": "Hf28Mg7O63", "method": "Quenched from the melt with the learned potential PET-MAD, which also gave the vibrations, and relaxed with its cell in r²SCAN (our DFT code). The gap with vibrations is from one snapshot, so its difference from the gap at rest is noisy. A gap is at Γ. It passes over one filled level for every 20 anions, and up to as many empty ones that are spread over fewer than ten atoms. The optical permittivity is from r²SCAN in VASP.", "check_against_measurements": {"summary": "This method failed its check, against 20 barriers for holes by photoemission on MoS₂ and WS₂ of one or more layers. A change of insulator was 1.31 eV off (root mean square), where 0.5 was allowed and predicting no change gives 1.28. The values were 1.0 eV off, and the worst, one each of TiO₂ and ZnO, 2.5 eV. Three changes of channel on silica were 0.95 eV off, against 0.57. Six conduction edges by internal photoemission were from 0.4 eV too low to 1.4 eV too high. These figures are from before hydrogen was tethered to the anions in the melt. The channel's gap, which the barrier for electrons subtracts, is unchecked, as are the density, the permittivity and the bonds.", "properties": {}}, "caveats": ["By our own rule, a cell is partly crystallised if its cations' strongest Bragg peak is over half a perfect crystal's. Glassy ones have 0.15 to 0.4 of it, and some lie between.", "The hybrid's gaps of these glasses can miss those of real films by about 2 eV either way. Silica's is 9.9 eV against a measured 8.9 (Afanas'ev and Stesmans, 2000)."], "quench_ps": 13.8, "partly_crystallised": false, "density_g_cm3": 8.214, "optical_permittivity_zz": 3.927, "gap_ev": {"r2scan": 4.591, "hse06": 5.653, "dielectric_dependent_pbe0": 6.445, "dielectric_dependent_pbe0_with_vibrations": 6.395}, "cations": {"Hf": {"anions_around": 6.25, "median_bond_angstrom": 2.099}, "Mg": {"anions_around": 5.143, "median_bond_angstrom": 2.059}}, "largest_force_left_ev_angstrom": 0.037, "structure_from_learned_potential": {"lattice_angstrom": [[10.826, 0.0, 0.0], [0.0, 10.826, 0.0], [0.0, 0.0, 10.826]], "sites_fractional": [["O", 0.1668, 0.9807, 0.9075], ["Mg", 0.9101, 0.6358, 0.3996], ["O", 0.8077, 0.6668, 0.7046], ["O", 0.7975, 0.3322, 0.3037], ["Hf", 0.5077, 0.995, 0.6157], ["Mg", 0.418, 0.2345, 0.4758], ["O", 0.6061, 0.0932, 0.7546], ["Hf", 0.1514, 0.3741, 0.5002], ["O", 0.5836, 0.1377, 0.5066], ["O", 0.909, 0.9383, 0.6423], ["Hf", 0.4401, 0.7804, 0.3418], ["O", 0.3297, 0.681, 0.6499], ["O", 0.8202, 0.2077, 0.7522], ["O", 0.4093, 0.5834, 0.1282], ["O", 0.6308, 0.4867, 0.9859], ["Hf", 0.9495, 0.6768, 0.0723], ["Hf", 0.6704, 0.3272, 0.13], ["Hf", 0.1344, 0.8424, 0.2655], ["O", 0.5735, 0.7104, 0.9247], ["Hf", 0.2996, 0.9454, 0.0392], ["O", 0.1385, 0.7104, 0.1232], ["O", 0.637, 0.4954, 0.2278], ["Mg", 0.4716, 0.2049, 0.9243], ["Hf", 0.1469, 0.148, 0.29], ["O", 0.1079, 0.0724, 0.6983], ["O", 0.0341, 0.7706, 0.4195], ["O", 0.4807, 0.3167, 0.0706], ["O", 0.9944, 0.3057, 0.5448], ["O", 0.7186, 0.3228, 0.5171], ["Mg", 0.9547, 0.1533, 0.6344], ["O", 0.2277, 0.3904, 0.6883], ["O", 0.1101, 0.5657, 0.9135], ["Hf", 0.3849, 0.4954, 0.6628], ["O", 0.5565, 0.6008, 0.7], ["O", 0.3702, 0.9188, 0.7256], ["O", 0.9494, 0.561, 0.2265], ["O", 0.2531, 0.4263, 0.0343], ["O", 0.8624, 0.5581, 0.921], ["O", 0.4118, 0.0423, 0.942], ["Mg", 0.8669, 0.4263, 0.5859], ["Hf", 0.9824, 0.6241, 0.7788], ["Hf", 0.1601, 0.3764, 0.866], ["Hf", 0.7435, 0.071, 0.8823], ["O", 0.9208, 0.0245, 0.9007], ["O", 0.5915, 0.8341, 0.6802], ["O", 0.9723, 0.7712, 0.9031], ["Mg", 0.0427, 0.1005, 0.0196], ["O", 0.4956, 0.3415, 0.7965], ["Hf", 0.5914, 0.6334, 0.1069], ["Hf", 0.0249, 0.9173, 0.7857], ["O", 0.0834, 0.9929, 0.3766], ["O", 0.8498, 0.3691, 0.0698], ["O", 0.4865, 0.9046, 0.4549], ["O", 0.1453, 0.9974, 0.1462], ["O", 0.7903, 0.7858, 0.4472], ["O", 0.5014, 0.3856, 0.5627], ["O", 0.9851, 0.4343, 0.7591], ["Hf", 0.9133, 0.9303, 0.4555], ["Hf", 0.8613, 0.3511, 0.8808], ["O", 0.7056, 0.9697, 0.0289], ["O", 0.7331, 0.4229, 0.7494], ["O", 0.7666, 0.7055, 0.0954], ["Hf", 0.262, 0.6223, 0.0137], ["O", 0.0053, 0.1945, 0.1807], ["O", 0.2603, 0.7493, 0.3865], ["O", 0.0319, 0.5493, 0.5281], ["O", 0.2961, 0.1817, 0.1892], ["Hf", 0.6275, 0.2757, 0.6788], ["Mg", 0.4584, 0.4424, 0.9422], ["O", 0.2808, 0.2346, 0.8764], ["O", 0.639, 0.1782, 0.225], ["O", 0.9404, 0.8322, 0.186], ["O", 0.5411, 0.6367, 0.4382], ["O", 0.0893, 0.7538, 0.6903], ["Hf", 0.6127, 0.4568, 0.4131], ["O", 0.333, 0.8676, 0.208], ["Hf", 0.4395, 0.7519, 0.7858], ["O", 0.8775, 0.111, 0.4801], ["Hf", 0.1726, 0.6767, 0.5337], ["O", 0.7779, 0.9886, 0.3214], ["O", 0.3852, 0.1378, 0.6345], ["O", 0.1338, 0.3644, 0.2985], ["O", 0.4599, 0.3572, 0.3336], ["O", 0.2781, 0.5177, 0.4994], ["Hf", 0.9541, 0.3722, 0.222], ["Hf", 0.7501, 0.8802, 0.1757], ["Hf", 0.7287, 0.167, 0.3874], ["Hf", 0.3435, 0.3533, 0.1909], ["O", 0.6974, 0.2307, 0.9585], ["Hf", 0.2745, 0.0818, 0.7732], ["O", 0.3626, 0.5626, 0.8512], ["O", 0.765, 0.5499, 0.4841], ["O", 0.2385, 0.2177, 0.4459], ["O", 0.0263, 0.2662, 0.9257], ["Hf", 0.6764, 0.7061, 0.5635], ["O", 0.5823, 0.7918, 0.2156], ["Hf", 0.6909, 0.5898, 0.8364], ["O", 0.3295, 0.7848, 0.946]]}, "structure_after_r2scan": {"lattice_angstrom": [[10.79, 0.139, -0.163], [0.139, 11.043, -0.212], [-0.163, -0.212, 10.486]], "sites_fractional": [["O", 0.1663, 0.9885, 0.9119], ["Mg", 0.9071, 0.6394, 0.4136], ["O", 0.8086, 0.665, 0.7048], ["O", 0.7712, 0.3362, 0.3036], ["Hf", 0.5126, 0.9875, 0.6145], ["Mg", 0.4165, 0.2294, 0.4759], ["O", 0.5955, 0.0999, 0.7581], ["Hf", 0.1541, 0.3913, 0.4888], ["O", 0.587, 0.1307, 0.5052], ["O", 0.8952, 0.946, 0.6561], ["Hf", 0.4375, 0.7654, 0.3265], ["O", 0.3333, 0.6822, 0.6549], ["O", 0.8145, 0.207, 0.7508], ["O", 0.4102, 0.6351, 0.1557], ["O", 0.628, 0.4882, 0.9797], ["Hf", 0.9524, 0.669, 0.0758], ["Hf", 0.6665, 0.3183, 0.1293], ["Hf", 0.1322, 0.8431, 0.269], ["O", 0.5797, 0.7125, 0.9311], ["Hf", 0.2998, 0.9659, 0.0519], ["O", 0.139, 0.7036, 0.1288], ["O", 0.6181, 0.489, 0.2211], ["Mg", 0.473, 0.1989, 0.9056], ["Hf", 0.1384, 0.1364, 0.2969], ["O", 0.1042, 0.0574, 0.6925], ["O", 0.0347, 0.7728, 0.4259], ["O", 0.4795, 0.3045, 0.0629], ["O", 0.9765, 0.3647, 0.444], ["O", 0.7208, 0.3172, 0.5204], ["Mg", 0.9431, 0.1277, 0.6552], ["O", 0.2304, 0.4009, 0.6805], ["O", 0.1212, 0.5657, 0.9014], ["Hf", 0.3915, 0.5001, 0.6617], ["O", 0.5594, 0.6071, 0.6938], ["O", 0.3719, 0.9149, 0.7163], ["O", 0.9521, 0.56, 0.2372], ["O", 0.2766, 0.4372, 0.0288], ["O", 0.874, 0.5507, 0.92], ["O", 0.4075, 0.0441, 0.9374], ["Mg", 0.8596, 0.425, 0.5815], ["Hf", 0.9868, 0.6198, 0.7649], ["Hf", 0.1614, 0.3777, 0.8602], ["Hf", 0.7424, 0.0657, 0.8813], ["O", 0.9223, 0.0343, 0.9082], ["O", 0.6004, 0.8396, 0.7031], ["O", 0.9689, 0.7677, 0.9066], ["Mg", 0.0406, 0.1134, 0.0253], ["O", 0.4902, 0.3426, 0.7875], ["Hf", 0.5962, 0.6328, 0.1093], ["Hf", 0.0239, 0.9108, 0.8006], ["O", 0.0842, 0.9906, 0.3885], ["O", 0.8459, 0.3699, 0.0801], ["O", 0.5251, 0.8603, 0.4684], ["O", 0.1293, 0.9933, 0.1502], ["O", 0.7935, 0.7845, 0.4568], ["O", 0.5012, 0.3846, 0.5563], ["O", 0.9835, 0.4182, 0.7459], ["Hf", 0.9126, 0.9287, 0.4624], ["Hf", 0.8609, 0.3515, 0.8874], ["O", 0.7061, 0.9614, 0.0199], ["O", 0.7311, 0.4226, 0.7506], ["O", 0.7696, 0.6988, 0.1015], ["Hf", 0.2713, 0.6328, 0.0141], ["O", 0.9952, 0.1966, 0.1972], ["O", 0.2637, 0.7584, 0.3935], ["O", 0.0353, 0.5682, 0.5635], ["O", 0.2845, 0.1575, 0.1743], ["Hf", 0.6301, 0.2745, 0.6787], ["Mg", 0.457, 0.4347, 0.9428], ["O", 0.2789, 0.2342, 0.8607], ["O", 0.6511, 0.1618, 0.2116], ["O", 0.94, 0.8287, 0.1915], ["O", 0.5334, 0.6244, 0.4282], ["O", 0.0948, 0.7619, 0.7008], ["Hf", 0.6146, 0.4504, 0.4083], ["O", 0.3288, 0.8844, 0.2214], ["Hf", 0.4447, 0.7597, 0.7951], ["O", 0.8918, 0.1184, 0.4807], ["Hf", 0.1779, 0.6875, 0.5398], ["O", 0.7774, 0.9829, 0.3307], ["O", 0.378, 0.1208, 0.6194], ["O", 0.1559, 0.371, 0.2746], ["O", 0.457, 0.3355, 0.3244], ["O", 0.2745, 0.5249, 0.4877], ["Hf", 0.9505, 0.3765, 0.248], ["Hf", 0.7494, 0.8776, 0.174], ["Hf", 0.7313, 0.1646, 0.3855], ["Hf", 0.3322, 0.3292, 0.1851], ["O", 0.7021, 0.228, 0.9549], ["Hf", 0.2726, 0.0726, 0.7657], ["O", 0.3789, 0.5719, 0.8563], ["O", 0.7588, 0.5506, 0.4827], ["O", 0.2301, 0.2267, 0.4481], ["O", 0.0326, 0.2752, 0.9341], ["Hf", 0.659, 0.7164, 0.5542], ["O", 0.5883, 0.7981, 0.2164], ["Hf", 0.6959, 0.5921, 0.8344], ["O", 0.3282, 0.7964, 0.9533]]}, "run_times": ["r²SCAN and HSE06 on the channel in our DFT code, 2 runs (3 to 12 atoms): 8 to 30 s each on 16 vCPUs (AMD EPYC, Intel Xeon).", "melt, quench and vibrations of the glass with PET-MAD, 6 runs (98 atoms): 1,162 to 2,651 s each on 4 vCPUs (AMD EPYC, Intel Xeon).", "r²SCAN relaxation of the glass in our DFT code, 6 runs (98 atoms): 187 to 298 s each on 16 vCPUs (AMD EPYC).", "levels of the glass in our DFT code, once with HSE06 and twice with dielectric-dependent PBE0, 6 runs (98 atoms): 358 to 426 s each on 16 vCPUs (AMD EPYC).", "melt and quench of the film with PET-MAD, 16 runs (124 atoms): 1,850 to 2,844 s each on 4 vCPUs (AMD EPYC).", "relaxation of the sheet on the film with PET-MAD and D3, 16 runs (160 atoms): 450 to 684 s each on 4 vCPUs (AMD EPYC).", "r²SCAN+rVV10 relaxation of the stack in our DFT code, 16 runs (160 atoms): 81 to 270 s each on 16 vCPUs (AMD EPYC, Intel Xeon)."]}